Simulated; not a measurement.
{"formula": "BaBiS3", "space_group": "P2_12_12_1", "property": "spin–orbit splittings at the band edges", "method": {"name": "r²SCAN with spin–orbit coupling", "program": "dft", "known_error": "In our tests on 11 semiconductors with no atom heavier than tellurium, r²SCAN's split-off energies were typically 5% under the measured ones (in Carrier and Wei, arXiv:cond-mat/0403409), while its gaps are usually too narrow, and its spin splittings have had only one test against measurement (Sakano et al., arXiv:1205.3005)."}, "notes": ["The bands, and so the gap, were made self-consistent with spin–orbit coupling, with no atom moved.", "The ground state's gap with the coupling is from another run, whose band edges were sought in another way.", "Coordinates of k are in the reciprocal axes of the conventional cell.", "The remaining notes are on the crystal's structure and ground state.", "Without spin–orbit coupling, the gap in r²SCAN+rVV10 of a compound of Pb, Bi or Po can be far wider than the real one, as it is in PbTe and Bi₂Te₃.", "With spin–orbit coupling a gap in r²SCAN+rVV10 is usually too narrow, so it needn't be nearer the real one than the gap without."], "caution": "The crystal's structure or ground state is in some doubt; see the notes after the results.", "structure": {"cell": {"a": 4.322, "b": 15.528, "c": 16.325}, "sites": [["Ba", "4a", 0.2027, 0.1153, 0.4137], ["Ba", "4a", 0.241, 0.9673, 0.1729], ["Bi", "4a", 0.2448, 0.2827, 0.7984], ["Bi", "4a", 0.2492, 0.6236, 0.5305], ["S", "4a", 0.1393, 0.705, 0.8105], ["S", "4a", 0.1389, 0.2261, 0.5856], ["S", "4a", 0.1843, 0.8245, 0.5956], ["S", "4a", 0.213, 0.9053, 0.3698], ["S", "4a", 0.227, 0.4721, 0.4704], ["S", "4a", 0.2282, 0.4286, 0.7254]], "relaxed_in": "r²SCAN+rVV10", "starting_structure": "a guess, made by putting other elements into another crystal's structure, and relaxing or resizing it with learned potentials"}, "values": {"r²SCAN_gap_without_the_coupling_eV": 1.1, "r²SCAN_gap_with_the_coupling_eV": 0.76, "valence_top_at": "near k = (0.44, 0, 0)", "conduction_bottom_at": "near k = (0.06, 0, 0.21)", "valence_spin_splitting_meV": 9, "conduction_spin_splitting_meV": 44}, "ground_state": {"method": "r²SCAN+rVV10", "program": "dft", "energy_above_hull_meV_per_atom": 2, "magnetic_order": "none"}, "notes_on_the_results": {"notes": ["Without the coupling, neither edge is a threefold level that lies clear of the other bands, so no split-off energy is given.", "Spins at the valence edge: the band's two branches lie 8.5 meV apart. The edge lies 0.091 Å⁻¹ from the zone-boundary point k = (0.5, 0, 0), where time reversal makes them meet, and 31 meV higher than the band there. That is more than the splitting, so the edge has been moved by something else, and no linear coefficient describes it. Close to that point the band's branches part by 2αk, with α of 0.64 eV Å along [1 0 0] and next to nothing across it, which doesn't count as the edge's.", "Spins at the conduction edge: the band's two branches lie 44 meV apart. The edge lies 0.121 Å⁻¹ from Γ, where time reversal makes them meet, and 60 meV lower than the band there. That is more than the splitting, so the edge has been moved by something else, and no linear coefficient describes it. Close to Γ the band's branches part by 2αk, with α of 0.79 eV Å along [1 0 0], 0.20 along [0 0 1], and 0.14 at right angles to both, which doesn't count as the edge's.", "The remaining notes are on the crystal's structure and ground state.", "The ground state's band edges weren't searched for again with spin–orbit coupling, so its gap with that may be too wide."]}, "run_times": {"this_property": ["r²SCAN single point (40 atoms, 8 k-points): 33 s on 4 vCPUs (AMD EPYC).", "r²SCAN single point (40 atoms, 40 k-points): 31 s on 16 vCPUs (AMD EPYC).", "r²SCAN single point with band energies, 3 runs (40 atoms, 8 k-points): from 18 s (bands at 7 k-points) to 33 s (bands at 20 k-points) on 16 vCPUs (AMD EPYC), summing to 79 s.", "r²SCAN+SOC single point with band energies (40 atoms, 8 k-points, with a search for the band edges over many further k-points): 8.0 min on 16 vCPUs (AMD EPYC).", "Together these used 2.7 vCPU-hours."]}}